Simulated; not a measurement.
{"formula": "Cs4CaPu3O12", "space_group": "Im-3m", "property": "relaxed structure and formation energy", "method": {"name": "r²SCAN", "program": "dft", "known_error": "On compounds of Pa to Cm in our tests, with or without rVV10, it missed over 50 measured formation enthalpies by 0.07 to 0.08 eV per atom and 147 volumes by 2.2% on average."}, "notes": ["A learned potential took the relaxation's first steps, and DFT finished it. No distortion of lower symmetry was looked for, except any that an order of spins or orbitals brings, so the crystal may be unstable against one.", "The values with spin–orbit coupling rest on a further run, with no atom moved and the spins started along c. All the others leave it out. With Pa to Cm we haven't tested the coupling's effect on the formation energy against measurement, and it can differ much between functionals and between programs.", "The hull is built from a list of measured and predicted phases of these elements, in the same method. Most of those were relaxed by a learned potential and then loosely by DFT, which in a few left the potential's cell as it was.", "In our tests the cohesive energies of Th to Cm missed by up to 1 eV per atom.", "The density takes Pu's mass number as 244.", "A label such as O1 counts that element's sites, in the structure's order.", "The formation energy is relative to bcc Cs, fcc Ca, distorted δ-Pu (not its usual form, antiferromagnetic in r²SCAN, unlike the real metal) and O₂ molecules.", "Our list of phases has no other structure of this formula, so none was compared.", "A partly filled 5f shell has several states in r²SCAN, and a calculation can end in one that is up to 0.1 eV per atom above the lowest, with another gap and another ranking of the magnetic orders.", "The moments on plutonium are the spins alone, without the orbital moment, which opposes the spin and is usually as large or larger. The real moments on plutonium, and their order, may be quite different, or they may vanish.", "Plutonium has no stable isotope, so this crystal is radioactive.", "Its two gaps alone don't show whether spin–orbit coupling has inverted the bands.", "With spin–orbit coupling a gap in r²SCAN is usually too narrow, unless the bands are inverted, so it needn't be nearer the real one than the gap without.", "r²SCAN can choose the wrong magnetic order, or give one to a crystal that really has none."], "values": {"formation_energy_eV_per_atom": -2.58, "energy_above_hull_meV_per_atom": 43, "cohesive_energy_eV_per_atom": 5.01, "band_gap_eV": 0.36, "density_g_per_cm3": 7.38, "volume_Å3_per_atom": 16.82, "magnetic_order": "ferromagnetic", "kind_of_order_is_decided_in_this_method": true, "net_moment_μB_per_formula_unit": 6.0, "formation_energy_with_spin_orbit_eV_per_atom": -2.646, "band_gap_with_spin_orbit_eV": 0.11, "dimensions_of_bonding": 3, "is_polar": false, "nearest_neighbours_Å": {"Pu–O": 1.91, "Ca–O": 2.47, "Cs–O": 3.1}, "neighbours": {"Cs": "12 O (6 at 3.10 and 6 at 3.11 Å) [CsO₁₂ cuboctahedron]", "Ca": "6 O at 2.47 Å [CaO₆ octahedron]", "Pu": "6 O (2 at 1.91 and 4 at 2.19 Å, the nearest two 180° apart) [PuO₆ octahedron, uneven bonds]", "O1": "2 Pu at 2.19 Å (180° apart) and 4 Cs at 3.10 Å", "O2": "1 Pu at 1.91 Å, 1 Ca at 2.47 Å and 4 Cs at 3.11 Å"}, "shortest_distances_of_other_pairs_Å": {"Cs–Ca": 3.79, "Cs–Pu": 3.79}, "lowest_mixture_of_other_formulas": [{"formula": "Cs2PuO4", "space_group": "I4/mmm", "share_of_atoms": 0.6, "formation_energy_eV_per_atom": -2.454, "structure_is_from": "the Materials Project"}, {"formula": "CsPuO4", "space_group": "P2_1/c", "share_of_atoms": 0.171, "formation_energy_eV_per_atom": -2.418, "structure_is_by_analogy": true}, {"formula": "Ca2Pu2O7", "space_group": "P-1", "share_of_atoms": 0.157, "formation_energy_eV_per_atom": -3.253, "structure_is_by_analogy": true}, {"formula": "Ca3PuO6", "space_group": "R-3", "share_of_atoms": 0.071, "formation_energy_eV_per_atom": -3.146, "structure_is_by_analogy": true}], "energy_above_that_mixture_meV_per_atom": 43}, "structure": {"cell": {"a": 8.762}, "sites": [["Cs", "8c", 0.25, 0.25, 0.25], ["Ca", "2a", 0, 0, 0], ["Pu", "6b", 0, 0.5, 0.5], ["O", "12d", 0.25, 0, 0.5], ["O", "12e", 0.2815, 0, 0]], "relaxed_in": "r²SCAN", "before_relaxation": {"source": "a calculated one from the Alexandria database", "space_group": "Im-3m", "cell": {"a": 8.836}, "sites": [["Cs", "8c", 0.25, 0.25, 0.25], ["Ca", "2a", 0, 0, 0], ["Pu", "6b", 0, 0.5, 0.5], ["O", "12d", 0.25, 0, 0.5], ["O", "12e", 0.2802, 0, 0]]}}, "notes_on_the_results": {"notes": ["Through its 6 O, Ca shares corners with 6 Pu. Through its 6 O, Pu shares corners with 2 Ca and 4 Pu (Pu–O–Pu 180°). That count leaves out Cs.", "Whether the band gap is direct is left open, since the calculated cell is nearly 4 copies of a smaller one, whose bands it folds together. r²SCAN puts the filled 5f levels of plutonium too high and the empty ones too low, so the real gap may be much wider than r²SCAN's, as it was by 1.5 to 2 eV in our tests of three dioxides."]}, "run_times": {"relaxation_and_ground_state": ["The learned potential PET-OMat, first guess at the structure, which DFT may not use (20 atoms): 6 s on 4 vCPUs (Intel Xeon).", "r²SCAN single point, 5 runs (20 atoms): from 22 s (4×4×4 k-mesh, light settings) to 54 s (4×4×4 k-mesh, spin-polarised, light settings) on 4 vCPUs, summing to 2.8 min.", "r²SCAN single point, 14 runs (spin-polarised): from 23 s (20 atoms, 256 k-points) to 6.5 min (40 atoms, 128 k-points) on 16 vCPUs (Intel Xeon), summing to 23 min.", "r²SCAN relaxation (20 atoms, 4×4×4 k-mesh, spin-polarised, 6 steps): 55 s on 16 vCPUs (Intel Xeon).", "r²SCAN single point with band energies, 3 runs (20 atoms, spin-polarised): from 17 s (32 k-points, bands at 14 k-points) to 59 s (256 k-points, bands at 32 k-points) on 16 vCPUs, summing to 94 s.", "r²SCAN+SOC single point with band energies, 2 runs (20 atoms, 32 k-points): 2.7 min (bands at 14 k-points) and 8.6 min (with a search for the band edges over many further k-points) on 16 vCPUs (Intel Xeon).", "Together these used 10 vCPU-hours."]}}